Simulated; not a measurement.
{"formula": "SrCoNiAs2", "space_group": "I-4m2", "property": "relaxed structure and formation energy", "method": {"name": "r²SCAN", "program": "dft", "known_error": "On magnetic metals in our tests, it missed measured formation enthalpies by 0.08 eV per atom and volumes by 2% on average. Its competing phases and elements may have used any of our builds. Put on one zero, their energies agreed within 0.13 meV per atom in nine of ten, but about one magnetic run in fifty ended in another state."}, "notes": ["A learned potential took the relaxation's first steps, and DFT finished it. No distortion of lower symmetry was looked for, except any that an order of spins or orbitals brings, so the crystal may be unstable against one.", "The hull is built from a list of measured and predicted phases of these elements, in the same method. Most of those were relaxed by a learned potential and then loosely by DFT, which in a few left the potential's cell as it was.", "In our tests the cohesive energies of 22 transition metals missed by 0.4 eV per atom on average, and a compound carries its elements' errors in proportion.", "The states at the Fermi level are averaged over about 0.1 eV.", "Our list of phases has no other structure of this formula, so none was compared.", "r²SCAN puts the magnetic metals Cr, Fe and Co too low in energy beside many of their compounds, so one that has been made can seem unstable, most of all where that element is among its competing phases. In our tests, the formation energies of CoSb, Co₂P, Zr₂Co, HfCo₂, FeGe, FeSi and Cr₃Si lay about 0.1 to 0.2 eV per atom above measured ones, but those of Pt's alloys with Cr or Fe (CrPt₃, FePt, FePt₃ and Fe₃Pt) lay about as far below.", "r²SCAN can give a metal moments that are too large, or that the real one lacks, and can choose the wrong order."], "caution": "Some of these results are doubtful; see the notes after them.", "structure": {"cell": {"a": 3.988, "c": 11.492}, "sites": [["Sr", "2a", 0, 0, 0], ["Co", "2c", 0, 0.5, 0.25], ["Ni", "2d", 0, 0.5, 0.75], ["As", "4e", 0, 0, 0.3569]], "relaxed_in": "r²SCAN", "before_relaxation": {"source": "a calculated one from the Alexandria database", "space_group": "I-4m2", "cell": {"a": 4.029, "c": 11.41}, "sites": [["Sr", "2a", 0, 0, 0], ["Co", "2c", 0, 0.5, 0.25], ["Ni", "2d", 0, 0.5, 0.75], ["As", "4e", 0, 0, 0.3563]]}}, "values": {"formation_energy_eV_per_atom": -0.676, "energy_above_hull_meV_per_atom": 0, "cohesive_energy_eV_per_atom": 4.06, "band_gap_eV": 0.0, "states_at_fermi_level_per_eV_per_atom": 0.52, "unenhanced_sommerfeld_coefficient_mJ_per_K2_per_mol_of_atoms": 1.21, "density_g_per_cm3": 6.45, "volume_Å3_per_atom": 18.28, "magnetic_order": "ferromagnetic", "kind_of_order_is_decided_in_this_method": false, "net_moment_μB_per_formula_unit": 1.77, "dimensions_of_bonding": 3, "is_polar": false, "nearest_neighbours_Å": {"Co–As": 2.34, "Ni–As": 2.34, "Sr–As": 3.26}, "neighbours": {"Sr": "8 As at 3.26 Å [SrAs₈ cube]", "Co": "4 As at 2.34 Å and 4 Ni at 2.82 Å [CoAs₄ tetrahedron, angles 106 to 117°]", "Ni": "4 As at 2.34 Å and 4 Co at 2.82 Å [NiAs₄ tetrahedron, angles 106 to 117°]", "As": "2 Co at 2.34 Å, 2 Ni at 2.34 Å and 4 Sr at 3.26 Å"}, "shortest_distances_of_other_pairs_Å": {"Sr–Co": 3.5, "Sr–Ni": 3.5, "Sr–Sr": 3.99, "Co–Co": 3.99, "Ni–Ni": 3.99}, "lowest_mixture_of_other_formulas": [{"formula": "SrCo2As2", "space_group": "I4/mmm", "share_of_atoms": 0.5, "formation_energy_eV_per_atom": -0.608, "structure_is_from": "the Materials Project"}, {"formula": "SrNi2As2", "space_group": "I4/mmm", "share_of_atoms": 0.5, "formation_energy_eV_per_atom": -0.729, "structure_is_from": "the Materials Project"}], "energy_above_that_mixture_meV_per_atom": -7}, "notes_on_the_results": {"notes": ["Through its 8 As, Sr shares faces with 4 Sr, edges with 4 Sr, 4 Co and 4 Ni, and corners with 8 Co and 8 Ni. Through its 4 As, Co shares edges with 4 Sr and 4 Ni, and corners with 8 Sr and 4 Co (Co–As–Co 117°). Through its 4 As, Ni shares edges with 4 Sr and 4 Co, and corners with 8 Sr and 4 Ni (Ni–As–Ni 117°).", "The formation energy is relative to fcc Sr (ferromagnetic in r²SCAN, unlike the real metal; the moments lower that metal by about 8 meV per Sr atom), ferromagnetic fcc Co (lower in r²SCAN than its usual form), ferromagnetic fcc Ni and black As (not its usual form).", "The magnetic order is undecided, since the lowest states are too close to rank with confidence."]}, "run_times": {"relaxation_and_ground_state": ["The learned potential PET-OMat, first guess at the structure, which DFT may not use (5 atoms): 8 s on 4 vCPUs (AMD EPYC).", "r²SCAN single point, 9 runs: from 7 s (5 atoms, 100 k-points, spin-polarised) to 36 s (10 atoms, 256 k-points, spin-polarised, light settings) on 4 vCPUs (AMD EPYC), summing to 2.8 min.", "r²SCAN single point, 3 runs (spin-polarised): from 18 s (10 atoms, 288 k-points, light settings) to 42 s (20 atoms, 144 k-points, light settings) on 16 vCPUs (AMD EPYC), summing to 82 s.", "r²SCAN relaxation (5 atoms, 400 k-points, spin-polarised, 6 steps): 21 s on 4 vCPUs (AMD EPYC).", "r²SCAN relaxation (10 atoms, 200 k-points, spin-polarised, 5 steps): 24 s on 16 vCPUs (AMD EPYC).", "r²SCAN single point with band energies (5 atoms, 1,200 k-points, bands at 210 k-points, spin-polarised): 21 s on 16 vCPUs (AMD EPYC).", "Together these used 47 vCPU-minutes."]}}